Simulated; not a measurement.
{"formula": "Fr2KLaI6", "space_group": "Fm-3m", "property": "band gap", "method": {"name": "HSE06, without phonons or spin–orbit coupling, but for the values that name the coupling", "program": "dft"}, "notes": ["The change that spin–orbit coupling makes to the gap is from HSE06 made self-consistent with it.", "The remaining notes are on the crystal's structure and ground state.", "Nearly all the compounds of Fr from which the hull is built are copies of like elements' compounds, so a missing competing phase is likelier than usual."], "structure": {"cell": {"a": 12.792}, "sites": [["Fr", "8c", 0.25, 0.25, 0.25], ["K", "4a", 0, 0, 0], ["La", "4b", 0.5, 0.5, 0.5], ["I", "24e", 0.2558, 0, 0]], "relaxed_in": "r²SCAN+rVV10", "starting_structure": "a guess, made by putting other elements into another crystal's structure, with its cell estimated from like compounds, by learned potentials and a fit to DFT's volumes"}, "values": {"band_gap_eV": 4.4, "gap_type": "direct", "valence_top_at": "Γ", "conduction_bottom_at": "Γ", "least_direct_gap_eV": 4.4, "band_gap_with_spin_orbit_eV": 4.16, "least_direct_gap_with_spin_orbit_eV": 4.16}, "ground_state": {"method": "r²SCAN+rVV10", "program": "dft", "energy_above_hull_meV_per_atom": 53, "band_gap_eV": 3.8, "band_gap_with_spin_orbit_eV": 3.55, "magnetic_order": "none"}, "notes_on_the_results": {"on_the_method": {"known_error": "In our tests on ten ionic halides to which it gave 4 to 6 eV, HSE06 was 1.1 to 2.6 eV narrower than the measured band gap."}}, "run_times": {"this_property": ["HSE06 single point with band energies, 2 runs (10 atoms, 2×2×2 k-mesh, bands at 1 k-point): 11 to 12 s each on 32 vCPUs (Intel Xeon).", "HSE06+SOC single point with band energies (10 atoms, 2×2×2 k-mesh, bands at 1 k-point): 4.8 min on 32 vCPUs (Intel Xeon).", "Together these used 2.8 vCPU-hours."]}}